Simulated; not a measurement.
{"formula": "Ta2Ru5SiB2", "space_group": "P4/mbm", "property": "electric field gradients and quadrupole couplings", "method": {"name": "r²SCAN", "program": "dft", "known_error": "In our tests on 74 crystals, 83 quadrupole couplings of various elements lay typically 10% from the measured ones, and within 25% four times in five, though small ones can be far off."}, "notes": ["The gradients are for atoms at rest. Vzz is the tensor's principal value of largest size. A coupling is the size of eQVzz/h, for the isotope's tabulated quadrupole moment Q (Stone, IAEA, INDC(NDS)-0833, 2021). A site's number counts its element's sites in the structure's order.", "Spin–orbit coupling is left out, which can move the gradients at and beside Ta. In our tests it moved some heavy elements' by next to nothing, and Bi's in Bi₂Se₃ by over half."], "caution": "Some of these results are doubtful; see the notes after them.", "values": {"sites": {"Ta": {"Vzz_1e21_V_per_m2": 18.4, "asymmetry": 0.53, "isotope": "181Ta", "quadrupole_coupling_size_MHz": 1414, "highest_NQR_line_MHz": 294}, "Ru1": {"Vzz_1e21_V_per_m2": 6.42, "asymmetry": 0.07, "isotope": "101Ru", "quadrupole_coupling_size_MHz": 71.4, "highest_NQR_line_MHz": 21.4}, "Ru2": {"Vzz_1e21_V_per_m2": -3.41, "asymmetry": 0.46, "isotope": "101Ru", "quadrupole_coupling_size_MHz": 37.9, "highest_NQR_line_MHz": 11.0}, "Si": {"Vzz_1e21_V_per_m2": 2.31, "asymmetry": 0.0}, "B": {"Vzz_1e21_V_per_m2": -0.15, "asymmetry": 0.51, "Vzz_axis": "along c", "isotope": "11B", "quadrupole_coupling_size_MHz": 0.15, "highest_NQR_line_MHz": 0.078}}}, "structure": {"cell": {"a": 9.191, "c": 2.951}, "sites": [["Ta", "4g", 0.1766, 0.6766, 0], ["Ru", "2c", 0, 0.5, 0.5], ["Ru", "8j", 0.068, 0.2111, 0.5], ["Si", "2a", 0, 0, 0], ["B", "4g", 0.3751, 0.8751, 0]], "relaxed_in": "r²SCAN", "starting_structure": "a calculated one from the Alexandria database"}, "ground_state": {"method": "r²SCAN", "program": "dft", "energy_above_hull_meV_per_atom": 0, "magnetic_order": "none"}, "notes_on_the_results": {"notes": ["By Löwdin's projections, B's p orbital along the axis of Vzz holds 0.85 electrons, and the two across it 0.89 each on average. These counts move charge from anions to cations, so they compare only between sites with like neighbours, and to about 0.03 electron. In our tests an imbalance of under 0.2 electron followed the gradient poorly.", "At Ta, Ru1, Ru2 and Si, a coarser mesh of k-points may change the gradient by up to a quarter, or by 0.04 × 10²¹ V/m² where it is small."]}, "run_times": {"this_property": ["r²SCAN single point with electric field gradients, 2 runs (20 atoms): 14 s (352 k-points) and 15 s (750 k-points) on 16 vCPUs (AMD EPYC).", "r²SCAN single point (20 atoms, 352 k-points): 18 s on 16 vCPUs (AMD EPYC).", "Together these used 13 vCPU-minutes."]}}